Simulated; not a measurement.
{"property": "adsorption energy beyond DFT", "adsorbate": "H", "adsorbate_name": "hydrogen atom", "adsorbate_formula": "H", "surface": "bare Pd(111)", "series": ["Adsorption of single atoms on bare Pd(111), changing the element", "Adsorption of H on the close-packed faces of bare metals, changing the metal"], "definition": "The energy of the slab with one adsorbate, less those of the relaxed clean slab and the free adsorbate, so that a negative one means binding. It has no zero-point, thermal or spin–orbit term.", "slab": "The slab was cut from the bulk crystal, with 4 atomic layers. The lowest 2 are held at the bulk's places. Its cell has 64 Pd, and one adsorbate on one side, which is 0.95 per nm².", "structures": "A value beyond DFT is from single points on r²SCAN+rVV10's lattice and structures, and not at its own minimum. The structure with the adsorbate is the lowest found in which it stays whole, from poses that learned potentials proposed. It is bonded to 3 Pd of the surface, in a hollow with no atom of the next layer beneath it.", "methods": {"RPA": "Exact exchange and the RPA's correlation on PBEsol's orbitals, with PAW, cutoffs of 570 eV for the orbitals and 200 eV for the response, and the DFT code's own corrections for that cutoff and for the mesh. It takes the whole slab, without spin, in a cell 20 Å high, with a shifted 2×2 mesh, and the free adsorbate in a box, spin-polarised, with 1 unpaired electron. The slab has Fermi–Dirac smearing of 0.1 eV.", "the functionals": "Plane-wave PAW DFT, with a dipole correction and Gaussian smearing of 0.2 eV, extrapolated to none. r²SCAN+rVV10 relaxed the slabs at a cutoff of 570 eV with a shifted 2×2 mesh, and their energies are single points with a shifted 3×3 mesh. rev-vdW-DF2, vdW-DF2 and RPBE each relaxed the lowest structure and its references again, with no search of its own (so a looser form may be lower in it) and with the slab scaled to its own lattice, at 510 eV (570 for vdW-DF2). The free adsorbate is in a box, at Γ with 0.01 eV of smearing. The DFT code's cutoffs are the middle of a smooth edge, and its single points have its search for lower electronic states. The slab's runs have no spin, though r²SCAN+rVV10 would lower the clean one's free energy at this smearing by 0.43 eV by making it magnetic, which is probably an artefact."}, "known_errors": {"beyond DFT": "Against 14 measured energies of H, O, I, CH₃, CO and NO on late transition metals, RPA erred by 0.12 eV (6%) on average, which met our marks; r²SCAN+rVV10 erred by 0.54 eV (27%) in the same cases. In tests of convergence alone, a finer mesh or a higher response cutoff moved the RPA by 0.01 eV (1%) on average.", "the functionals": "Against 21 measured energies of atoms, CH₃, CO and NO on late transition metals, most at a higher coverage than ours, r²SCAN+rVV10 failed our check. It missed them by 0.55 eV on average (23% of their mean), always binding too strongly, and changes between like cases by 0.14 eV (38%). The other methods' errors in the energies were 20% in rev-vdW-DF2, 8% in vdW-DF2 and 8% in RPBE. For CO and NO alone r²SCAN+rVV10's error was 51%, and it put CO on another site on 4 of 5 metals where it is measured on top. Against the RPA on its own structures, on Cu, Ru, Mo and TiN, r²SCAN+rVV10 bound molecules more strongly by 0.42 eV on average (44%, in 38 cases), and atoms and radicals by 0.45 eV (12%, in 17). rev-vdW-DF2 did so by 21% and 13%. In 70 random cases, two searches that were at least as thorough as this one differed by over 0.05 eV in five (by up to 1.2 eV, or about 50%), and in a sixth only one of them found a minimum with the molecule whole. So a lower structure is missed in a few per cent or more. In 25 cases, 1.3 to 2 times the area moved the energy by 0.02 eV on average (1%), and 0.19 at most. On ten metallic faces two more held layers moved CO's and O's energies by 0.06 eV on average (2%), and by 0.13 at most."}, "adsorption_energy_eV": {"RPA": -2.85, "r²SCAN+rVV10": -3.03, "rev-vdW-DF2": -3.01, "vdW-DF2": -2.72, "RPBE": -2.73}, "agreement": "All the methods agree on the sign.", "structure": {"about": "In Å, from the slab's nearest atom, with z along the outward normal.", "cell_ang": [[11.004, 0.0, 0.0], [-5.502, 9.529, 0.0], [0.0, 0.0, 24.0]], "adsorbate": ["H 1.39 -0.80 0.78"], "nearest_atoms_of_the_slab": ["Pd 0.00 0.00 0.00", "Pd 2.81 -0.01 0.00", "Pd 1.41 -2.43 0.00", "Pd 1.40 2.38 -0.04", "Pd -1.36 -2.41 -0.04", "Pd 4.17 -2.41 -0.03", "Pd 1.40 0.78 -2.28", "Pd 0.02 -1.60 -2.28", "Pd 2.77 -1.60 -2.28", "Pd -1.35 2.37 -0.03"]}, "run_times": ["the RPA on PBEsol's orbitals, in the DFT code (65 atoms): 129 s on one H200.", "the RPA on PBEsol's orbitals, in the DFT code (64 atoms): 143 s on one H100.", "the RPA on PBEsol's orbitals, for the free adsorbate, in the DFT code (1 atoms): 11 s on one H100."]}